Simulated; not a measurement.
{"formula": "Cd2BrCl3", "space_group": "Pm", "property": "effective masses", "method": {"name": "r²SCAN+rVV10 without spin–orbit coupling or phonons, as the bare bands' conductivity masses, averaged over each edge's carriers at 300 K", "program": "The DFT code and BoltzTraP2 26.3.1", "known_error": "In our tests against HSE06 with spin–orbit coupling, r²SCAN's mean masses were 8% off for the electrons of 12 semiconductors and 13% off for the holes of nine, which were mostly too light."}, "notes": ["The layers lie in the bc plane.", "A carrier's mass is the harmonic mean over directions.", "The distance to the next band is the least at one k-point, among the states within 0.1 eV of the edge.", "The remaining notes are on the crystal's structure and ground state.", "The gap of a halide in r²SCAN+rVV10 is typically 25 to 35% too narrow, by our tests."], "structure": {"cell": {"a": 6.372, "b": 3.873, "c": 6.694, "beta": 110.38}, "sites": [["Cd", "1a", 0, 0, 0], ["Cd", "1b", 0.0025, 0.5, 0.5037], ["Br", "1a", 0.7337, 0, 0.2466], ["Cl", "1a", 0.2407, 0, 0.7476], ["Cl", "1b", 0.2383, 0.5, 0.2473], ["Cl", "1b", 0.7617, 0.5, 0.7557]], "relaxed_in": "r²SCAN+rVV10", "starting_structure": "a calculated one from the Open Quantum Materials Database"}, "values": {"electron_mass_mₑ": 0.36, "electron_masses_by_direction_mₑ": {"at 2° from the normal to the bc plane": 0.39, "across that direction": 0.35}, "electron_mass_within_layers_mₑ": 0.35, "electron_density_of_states_mass_mₑ": 0.35, "effective_density_of_conduction_states_at_300_K_per_cm3": 5.3e+18, "conduction_bottom_at": "Γ", "distance_to_the_next_conduction_band_eV": 0.77, "hole_mass_mₑ": 2.0, "hole_masses_by_direction_mₑ": {"along b": 0.86, "at 12° from [101]": 4.1, "at 9° from [10−1]": 13}, "hole_mass_within_layers_mₑ": 1.6, "hole_density_of_states_mass_mₑ": 4.2, "effective_density_of_valence_states_at_300_K_per_cm3": 2.2e+20, "valence_top_at": "Γ", "distance_to_the_next_valence_band_eV": 0.02}, "ground_state": {"method": "r²SCAN+rVV10", "program": "dft", "energy_above_hull_meV_per_atom": 3, "magnetic_order": "none"}, "run_times": {"this_property": ["r²SCAN+rVV10 single point with band energies (6 atoms, 54 k-points, bands at 100 k-points): 21 s on 4 vCPUs (Intel Xeon).", "r²SCAN+rVV10 single point with band energies, 4 runs (6 atoms, 54 k-points): from 6 s (bands at 262 k-points) to 14 s (bands at 285 k-points) on 16 vCPUs, summing to 36 s.", "BoltzTraP2, band interpolation and Boltzmann transport (6 atoms, 5 bands, 619 irreducible k-points): 12 s on 4 vCPUs (AMD EPYC).", "Together these used 12 vCPU-minutes."]}}